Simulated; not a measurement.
{"fragment": "H", "formula": "H", "covered_by": "Si*, 12 in the cell, or 11.8 a nm²", "face": "Ru(0001)", "about": "Part of a network of reactions for the thermal atomic layer deposition of Ru on itself. The slab was cut from the crystal at rev-vdW-DF2's lattice (a = 2.711, c = 4.276 Å), and is 6.4 Å thick, with its lowest 50% of atoms held. In rev-vdW-DF2's tests of this slab with Cl, CO and an adatom, a finer k-mesh than the energies' moved an energy of adsorption by up to 0.01 eV (0.5%), a wider cell (where the site was the same) by 0.01 eV (0.6%), and more held layers by 0.07 eV (3.3%), where the percentages are of those energies' mean size.", "method": "Plane-wave PAW DFT in our DFT code. rev-vdW-DF2 made the structures and vibrations, from starts that learned potentials proposed, and r²SCAN+rVV10, optB88-vdW and RPBE are single points on those structures. optB88-vdW is close kin to rev-vdW-DF2, so their agreement shows little. RPBE has no dispersion, so it binds large fragments too weakly, to the slab and to each other. A star marks what is adsorbed. Energies are electronic, with no zero-point energy unless they say so. PET-MAD ran with D3 dispersion. The slab is Ru64, with its lowest 32 atoms held, in a cell of 1.02 nm² by 22.5 Å, with a dipole correction. Its k-mesh is 2×2 shifted for structures and 3×3 shifted for energies, which are extrapolated from a Gaussian smearing of 0.2 eV. Each energy had a search for lower electronic states. rev-vdW-DF2's also tested for a magnet, and the other methods have spin only where it found one. In a bond or a structure the slab's atoms are marked (s) and the layer's (l), and z is from the slab's highest atom under the layer alone. Atoms count as bonded within 1.22 times the sum of their covalent radii plus 0.1 Å, and hollows of different stacking aren't told apart. Wavenumbers are with the slab held still, so by the reduced mass the stretch of a bond to one of its atoms is too low, by up to about half where that atom is much the lighter. The layer is held still too, so the stretch of a heavy atom's bond to one of its light atoms can be several times too low. The layer serves as the surface. Its atoms stay near their places in the lowest arrangement found in which all touch the slab, and none of the slab's moves by over about 1.8 Å. Each energy is taken against that layer alone. Whatever the equation names is added to the whole layer. Whether such a layer would form, or last at a process's temperature, isn't tested here.", "the_layer_alone_in_rev-vdW-DF2": {"copies_by_their_bonds": {"Si to 3 Ru": 12}, "contacts_of_bonding_length_between_copies": {"Si–Si": 16}}, "known_errors": ["Against 9 binding energies of H, O and small molecules on Ru, Rh and Ir, derived from measurements, the mean absolute error was 0.33 eV (29% of the mean size) in rev-vdW-DF2, 0.49 (43%) in r²SCAN+rVV10, 0.33 (29%) in optB88-vdW and 0.29 (25%) in RPBE. In rev-vdW-DF2, all of them were too strong. RPBE's error is mostly that of NH₃ and two alkanes, which it binds too weakly or not at all. In rev-vdW-DF2, 7 differences between them of over 0.2 eV (0.61 on average) were 25% off, and 100% had the right sign. So rev-vdW-DF2 missed our pass mark (0.2 eV and 25%, with differences under 50% off and 85% right in sign). Trends between faces are barely tested. No measured case had a halogen, a precursor or a large ligand, or was on Mo or a compound.", "That check is of clean faces. Among spectators only two values were checked, water's binding among O on Ru and CO's barrier to burning among O on Rh (with 0.44 of a layer, against the measured 0.5), and the mean absolute error was 0.18 eV (20% of the mean size) in rev-vdW-DF2, 0.33 (37%) in r²SCAN+rVV10, 0.18 (21%) in optB88-vdW and 0.27 (30%) in RPBE. These are too few for a pass.", "A lower arrangement may exist. A fragment that is no step's reactant has seldom had such a start.", "Of 161 random states and tops on covered faces, a search twice as long from another seed found one lower by over 0.1 eV for 29 (18%), by 1.12 eV at most, and only a higher one for 25. It found one for 1 of the 2 that had none.", "In 14 random cases with no spin in the narrower cells, VASP's r²SCAN+rVV10 gave the saddles' heights over their two ends within 0.008 eV of this program's on average (1.0% of their mean size), and 0.04 eV at worst."], "search": "The learned potential PET-MAD relaxed 32 starts. Another learned potential relaxed the lowest again, with more starts. DFT relaxed 2 of the proposed structures.", "reaction": "0.5 H2(g) → H*", "its_energy_eV": {"covered": {"rev-vdW-DF2": -0.72, "r²SCAN+rVV10": -0.9, "optB88-vdW": -0.69, "RPBE": -0.64, "range": "0.26 eV, 35% of their mean size (0.21 eV without RPBE)", "signs": "agree"}, "clean": {"rev-vdW-DF2": -0.62, "r²SCAN+rVV10": -0.73, "optB88-vdW": -0.56, "RPBE": -0.47}}, "rise_from_the_clean_face_eV": {"rev-vdW-DF2": -0.1, "r²SCAN+rVV10": -0.18, "optB88-vdW": -0.14, "RPBE": -0.17, "range": "0.08 eV, 54% of their mean size (0.08 eV without RPBE)", "signs": "agree"}, "in_rev-vdW-DF2": {"bonded": "H to 1 Si", "bonded_on_the_clean_face": "H to 3 Ru", "bonds_to_the_slab_Å": {"H1–Si(l)": [1.5]}, "bader_charge_e": -0.63, "work_function_eV": {"the_layer_alone": 5.05, "with_it": 4.97}, "wavenumbers_cm-1": "553 554 2075", "structure_Å": "H1 0.00 0.00 2.99; Si(l) -0.08 0.05 1.50"}, "doubts": ["Some of these results are doubtful; see the notes after them."], "notes_on_the_results": {"doubts": ["H* moves distant atoms of the slab or the layer by up to 0.95 Å, so its energy may include a change of the face itself."]}, "run_times": ["a search for a fragment's layers with the learned potential PET-MAD (86 atoms): 1,168 s on 16 vCPUs (AMD EPYC).", "anneals by molecular dynamics, and relaxations with a learned potential, and not DFT (76 atoms): 113 s on one shared H100.", "relaxations with a learned potential, and not DFT, 2 runs (76 to 77 atoms): 2 to 7 s each on one shared H100.", "rev-vdW-DF2 relaxation of a slab in our DFT code, 7 runs (76 to 77 atoms): 38 to 85 s each on 16 vCPUs (AMD EPYC).", "rev-vdW-DF2 single point on a slab in our DFT code, with a search for lower electronic states, 5 runs (76 to 77 atoms): 15 to 317 s each on 16 vCPUs (AMD EPYC, Intel Xeon).", "a search for a fragment's poses with the learned potential PET-MAD (77 atoms): 90 s on 16 vCPUs (AMD EPYC).", "r²SCAN+rVV10 single point on a slab in our DFT code, with a search for lower electronic states, 3 runs (76 to 77 atoms): 104 to 589 s each on 16 vCPUs (AMD EPYC, Intel Xeon).", "optB88-vdW single point on a slab in our DFT code, with a search for lower electronic states, 3 runs (76 to 77 atoms): 29 to 52 s each on 16 vCPUs (AMD EPYC, Intel Xeon).", "RPBE single point on a slab in our DFT code, with a search for lower electronic states, 3 runs (76 to 77 atoms): 27 to 44 s each on 16 vCPUs (AMD EPYC).", "rev-vdW-DF2 force constants of an adsorbate by finite differences in our DFT code (77 atoms): 71 s on 16 vCPUs (AMD EPYC)."]}